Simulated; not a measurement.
{"formula": "La3Te5", "space_group": "P6_3/mcm", "property": "Bader charges", "method": {"name": "r²SCAN+rVV10, with Bader's analysis of the density", "program": "our DFT code", "known_error": "In our tests on over 100 crystals, our DFT code's and VASP's mean charges of an element differed by 0.01 e in the median, and by about 0.3 e at most, in perchlorates, where our DFT code's match a calculation with all the electrons."}, "notes": ["Sites are numbered by element in the order of the structure's list, and are given only where an element's atoms differ by 0.05 e or more.", "A Bader charge is not an oxidation state: in a salt it's usually smaller, and in an alloy it also counts how the atoms share the space.", "Our own script averages the atoms' charges, and gives any maximum of the density on a bond between two like atoms of a non-metal or metalloid to those atoms.", "Electrons between the atoms, as in an electride, count as an atom's unless the density has a maximum there.", "The values leave out spin–orbit coupling."], "structure": {"cell": {"a": 9.691, "c": 6.429}, "sites": [["La", "6g", 0.371, 0, 0.25], ["Te", "4d", "1/3", "2/3", 0], ["Te", "6g", 0.7264, 0, 0.25]], "relaxed_in": "r²SCAN+rVV10", "starting_structure": "a calculated one from the Alexandria database"}, "values": {"mean_charges_e": {"La": 1.7, "Te": -1.02}, "charges_of_unlike_sites_e": {"Te1": -0.87, "Te2": -1.12}, "mean_basin_volumes_Å3": {"La": 22.8, "Te": 38.6}}, "ground_state": {"method": "r²SCAN+rVV10", "program": "our DFT code", "energy_above_hull_meV_per_atom": 38, "magnetic_order": "none"}, "run_times": {"this_property": ["Our DFT code, r²SCAN+rVV10 single point with Bader charges (16 atoms, 200 k-points): 20 s on 16 vCPUs (Intel Xeon)."]}}